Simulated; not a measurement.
{"formula": "MnAl2Si", "space_group": "P6_3/mmc", "property": "surface energy and work function", "of": {"face": "(1 0 -1 1)", "termination": "Al, with AlSi at 0.52 Å beneath it as cut"}, "method": {"name": "r²SCAN on a slab", "program": "dft", "known_error": "In our r²SCAN tests on four faces of Fe and Ni, work functions were 0.25 to 1.0 eV too low, and Fe's mean surface energy matched measurement; other magnets' are untested."}, "notes": ["The slab was started in the crystal's magnetic order, and no other was tried at the face.", "The surface stress is rough: in our test on one face of a metal, it went from 0.8 to 1.9 N/m with the mesh and the thickness.", "The moments are sizes, for each element's outermost atoms, however deep those lie. Each is within a sphere whose radius is about 0.4 of its atom's shortest bond, so a change in that bond at the face changes the value by that alone.", "The cut breaks 17.4 Al–Si (2.65 to 2.68 Å), 17.4 Mn–Al (2.65 to 2.67 Å), 14.5 Al–Al (2.62 to 2.70 Å) and 5.8 Mn–Si (2.30 Å) bonds per nm², for the two new faces together.", "The slab is bare and stoichiometric. A learned potential (PET-OMat) chose its cut and starting positions, from which r²SCAN relaxed it. A reconstruction may have been missed, and no other thickness was tried.", "The remaining notes are on the crystal's structure and ground state.", "r²SCAN can give a metal moments that are too large, or that the real one lacks, and can choose the wrong order."], "caution": "Some of these results are doubtful; see the notes after them.", "structure": {"cell": {"a": 3.983, "c": 7.944}, "sites": [["Mn", "2c", "1/3", "2/3", 0.25], ["Al", "4f", "1/3", "2/3", 0.5798], ["Si", "2b", 0, 0, 0.25]], "relaxed_in": "r²SCAN", "starting_structure": "a calculated one from the Alexandria database", "slab": {"atoms": 64, "thickness_A": 12.7, "surface_cell": {"a": 7.94, "b": 8.9, "gamma": 76.9}}}, "values": {"surface_energy_J_per_m2": 1.62, "work_function_eV": 4.4, "tensile_surface_stress_averaged_over_directions_N_per_m": 1.4, "outer_atoms_move_out_from_slab_middle_A": {"Al": -0.05}, "moment_within_spheres_of_topmost_atoms_μB": {"Mn": 3.03}, "their_moment_within_spheres_in_the_crystal_μB": {"Mn": 0.8}}, "ground_state": {"method": "r²SCAN", "program": "dft", "energy_above_hull_meV_per_atom": 58, "magnetic_order": "antiferromagnetic"}, "notes_on_the_results": {"notes": ["Another cut of this face gives 1.56 J/m², as the mean of its two sides.", "Another cut of this face, which the learned potential puts about as low or lower, wasn't calculated to the end or failed a check.", "The remaining notes are on the crystal's structure and ground state.", "In its magnetic order, a distortion strains the crystal by up to 0.6%, which is averaged out in the structure that is given."]}, "run_times": {"this_property": ["The learned potential PET-OMat, first guess at the structure, which DFT may not use (16 atoms): 14 s on 4 vCPUs (AMD EPYC).", "The learned potential PET-OMat, screening and relaxations of candidate slabs, 4 runs: from 48 s (at most 96 atoms, 1 face) to 2.7 min (at most 96 atoms, 10 faces) on 16 vCPUs, summing to 6.6 min.", "r²SCAN relaxation in a fixed cell, 4 runs (spin-polarised, cell with vacuum): from 38 s (32 atoms, 54 k-points, 5 steps) to 6.7 min (64 atoms, 25 k-points, 6 steps) on 16 vCPUs (AMD EPYC), summing to 15 min.", "r²SCAN single point, 4 runs (spin-polarised, cell with vacuum): from 42 s (32 atoms, 112 k-points) to 7.6 min (64 atoms, 49 k-points) on 16 vCPUs (AMD EPYC), summing to 15 min.", "r²SCAN single point, 2 runs (16 atoms, spin-polarised): 93 s (980 k-points) and 95 s (1,008 k-points) on 4 vCPUs (AMD EPYC).", "r²SCAN single point, 2 runs (spin-polarised): 61 s (16 atoms, 1,029 k-points) and 65 s (32 atoms, 98 k-points, cell with vacuum) on 16 vCPUs (AMD EPYC).", "r²SCAN relaxation in a fixed cell (32 atoms, 45 k-points, spin-polarised, cell with vacuum, 5 steps): 60 s on 16 vCPUs (AMD EPYC).", "Together these used 11 vCPU-hours.", "These runs were for 5 cuts of its faces together."]}}